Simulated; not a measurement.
{"formula": "YRuGeSi", "space_group": "P2_1/m", "property": "optical response and colour of a metal", "method": {"name": "r²SCAN", "program": "dft", "known_error": "In our tests on 21 metals, its reflectance near 633 nm missed the measured one by 4 percentage points in the median, but by 19 to 28 in copper, TiN and AuAl₂, and in an earlier test by 38 in VN."}, "notes": ["The spectrum is that of independent particles, without local fields or spin–orbit coupling. The free electrons' damping isn't calculated, but taken as 0.1 eV. The transitions between bands are smeared by 0.1 eV, and their lifetimes, which would smooth peaks and dips, are left out.", "A reflectance is a flat surface's at normal incidence, and the colour is that of its mirror reflection in daylight. They and ε are means over polarisations. The film is free-standing and has that mean ε, and the sunlight is AM1.5G. The sphere is far smaller than the wavelength, and a value for a range is a mean over photon energy. The dip is the lowest clear local minimum from 390 to 750 nm, and its place is only rough.", "The lowest plasmon is taken as the first energy at which ε₁ rises through zero with an ε₂ under 2, or under 5 if that zero is sharp. The strongest peak of energy loss can lie far higher. Over 8 eV ε₁ often grazes zero, so the plasmon can be many eV wide, and another zero could have counted. Its energy hasn't been tested against measurement."], "structure": {"cell": {"a": 4.407, "b": 4.082, "c": 8.277, "beta": 101.05}, "sites": [["Y", "2e", 0.1048, 0.25, 0.2087], ["Ru", "2e", 0.3798, 0.25, 0.609], ["Ge", "2e", 0.4355, 0.25, 0.9045], ["Si", "2e", 0.8347, 0.25, 0.506]], "relaxed_in": "r²SCAN", "starting_structure": "a guess, made by putting other elements into another crystal's structure, and relaxing or resizing it with learned potentials"}, "values": {"unscreened_plasma_energy_of_free_electrons_eV": 3.75, "least_unscreened_plasma_energy_over_polarisations_eV": 2.92, "polarisation_of_plasmon_and_onset": "in the direction in which the crystal conducts best", "lowest_plasmon_eV": 17.66, "interband_onset_eV": null, "reflectance_percent": {"450 nm": 43, "550 nm": 42, "633 nm": 41, "650 nm": 42}, "permittivity_at_633_nm": {"ε1": 5.9, "ε2": 13}, "dip_in_reflectance": {"wavelength_nm": 600, "reflectance_percent": 40}, "interband_ε2": {"0.5 eV": 29, "0.75 eV": 24, "1 eV": 16, "1.25 eV": 16, "1.5 eV": 16, "2 eV": 13, "3 eV": 15, "5 eV": 9.0}, "colour_CIELAB": {"L*": 71, "a*": -1, "b*": -2, "C*": 2}, "sunlight_absorbed_by_an_opaque_piece_percent": 52, "daylight_through_a_10_nm_film_percent": 31, "width_of_hyperbolic_range_eV": 0.0, "absorption_of_a_small_sphere_in_water_um2_per_um3": {"400 to 700 nm": 12, "700 to 1350 nm": 6.9}, "mean_interband_ε2_from_800_to_2500_nm": 20}, "ground_state": {"method": "r²SCAN", "program": "dft", "energy_above_hull_meV_per_atom": 0, "magnetic_order": "none"}, "notes_on_the_results": {"notes": ["The free electrons' plasma energy is 3.75 eV (4.2 perpendicular to the bc plane, 4.0 along b and 2.9 along c). The plasmon is given for light polarised in the direction in which the crystal conducts best. That polarisation's ε₁ first rises through zero at 1.14 eV, but with an ε₂ of 14 that is too damped to count as a plasmon. The lowest zero that is sharp, or has little loss, is the plasmon at 17.66 eV.", "For light polarised in the direction in which the crystal conducts best, the ε₂ of the transitions between bands is already over 1 at 0.3 eV, the lowest energy that is looked at, so no onset is given. A clear window, in which it stays under 1 just above the plasmon, is looked for only where the plasmon lies under 5 eV.", "At 633 nm, depending on the polarisation, the reflectance runs from 39 to 46%, a contrast of 7 points.", "The absorption of a small sphere of it in water has no strong, clear peak between 0.5 and 5 eV, but rises to 53 μm² per μm³ by 5 eV. The sphere's plasmon needs ε₁ near −3.5 and a small ε₂.", "From 4.27 eV to 6.40 eV, ε₁ is negative for one polarisation and positive for another, and that is the widest of several such stretches. But to count as hyperbolic it has to be larger in size than ε₂ in both, and no such range is 0.05 eV wide. Within that stretch it comes nearest at 4.99 eV, where ε is −1.6 + 8.9i nearly perpendicular to the ab plane and 1.6 + 9.1i at 7° from a."]}, "run_times": {"this_property": ["r²SCAN single point with independent-particle optics (8 atoms, 450 k-points, 64 empty bands, k·p interpolation between the k-points): 45 min on 4 vCPUs (AMD EPYC)."]}}